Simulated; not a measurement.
{"formula": "C16H10F10KNO", "space_group": "P-1", "property": "Bader charges", "method": {"name": "r²SCAN+rVV10, with Bader's analysis of the density", "program": "our DFT code", "known_error": "In our tests on over 100 crystals, our DFT code's and VASP's mean charges of an element differed by 0.01 e in the median, and by about 0.3 e at most, in perchlorates, where our DFT code's match a calculation with all the electrons."}, "notes": ["Sites are numbered by element in the order of the structure's list, and are given only where an element's atoms differ by 0.05 e or more.", "A Bader charge is not an oxidation state: in a salt it's usually smaller, and in an alloy it also counts how the atoms share the space.", "Our own script averages the atoms' charges, and gives any maximum of the density on a bond between two like atoms of a non-metal or metalloid to those atoms.", "The remaining notes are on the crystal's structure and ground state.", "The gap in r²SCAN+rVV10 is typically 20 to 30% too narrow, by our tests."], "values": {"mean_charges_e": {"K": 0.89, "C": 0.5, "O": -1.14, "N": -1.29, "H": 0.02, "F": -0.67}, "charges_of_unlike_sites_e": {"C1": 0.61, "C2": 0.51, "C3": -0.02, "C4": 0.64, "C5": 0.61, "C6": 0.5, "C7": 0.61, "C8": 0.56, "C9": 0.55, "C10": 0.61, "C11": 0.58, "C12": 0.65, "C13": 0.5, "C14": 0.64, "C15": -0.02, "C16": 0.53}, "mean_basin_volumes_Å3": {"K": 19.2, "C": 8.5, "O": 13.3, "N": 13.6, "H": 6.8, "F": 15.2}}, "structure": {"cell": {"a": 8.272, "b": 10.276, "c": 10.98, "alpha": 76.6, "beta": 70.51, "gamma": 75.33}, "sites": [["K", "2i", 0.1484, 0.1207, 0.4779], ["C", "2i", 0.0091, 0.8689, 0.9033], ["C", "2i", 0.04, 0.8904, 0.7694], ["C", "2i", 0.0616, 0.4421, 0.3293], ["C", "2i", 0.1144, 0.7633, 0.9622], ["C", "2i", 0.173, 0.8095, 0.684], ["C", "2i", 0.179, 0.3895, 0.2056], ["C", "2i", 0.247, 0.6802, 0.883], ["C", "2i", 0.2744, 0.7022, 0.7489], ["C", "2i", 0.3048, 0.7339, 0.3595], ["C", "2i", 0.3231, 0.7849, 0.4615], ["C", "2i", 0.3635, 0.2495, 0.6559], ["C", "2i", 0.3875, 0.3019, 0.7527], ["C", "2i", 0.3822, 0.1987, 0.1258], ["C", "2i", 0.4434, 0.6913, 0.2556], ["C", "2i", 0.4846, 0.0618, 0.1688], ["C", "2i", 0.4959, 0.7924, 0.4469], ["O", "2i", 0.2635, 0.2523, 0.2385], ["N", "2i", 0.1781, 0.8341, 0.5556], ["H", "2i", 0.043, 0.6156, 0.6206], ["H", "2i", 0.0026, 0.5485, 0.3053], ["H", "2i", 0.1037, 0.3924, 0.1388], ["H", "2i", 0.1368, 0.4374, 0.3961], ["H", "2i", 0.2788, 0.4516, 0.154], ["H", "2i", 0.3086, 0.1898, 0.0623], ["H", "2i", 0.3978, -0.0096, 0.2242], ["H", "2i", 0.4255, 0.9815, 0.9165], ["H", "2i", 0.4383, 0.9284, 0.7712], ["H", "2i", 0.4689, 0.2704, 0.07], ["F", "2i", 0.0676, 0.006, 0.2835], ["F", "2i", 0.0892, 0.7431, 0.0913], ["F", "2i", 0.1225, 0.0502, 0.0235], ["F", "2i", 0.144, 0.7231, 0.3638], ["F", "2i", 0.2029, 0.2353, 0.6634], ["F", "2i", 0.2516, 0.3455, 0.8508], ["F", "2i", 0.3492, 0.5764, 0.9366], ["F", "2i", 0.3997, 0.6121, 0.6804], ["F", "2i", 0.4147, 0.6411, 0.165], ["F", "2i", 0.4732, 0.1519, 0.4647]], "relaxed_in": "r²SCAN+rVV10", "starting_structure": "a measured one from the Crystallography Open Database"}, "ground_state": {"method": "r²SCAN+rVV10", "program": "our DFT code", "energy_above_hull_meV_per_atom": 416, "magnetic_order": "none"}, "notes_on_the_results": {"notes": ["The basins leave out 4% of the cell, where the density is under 0.001 electrons per bohr³.", "The remaining notes are on the crystal's structure and ground state.", "Its volume ends 6% smaller than in the measured structure from which it began. The calculation leaves out thermal and zero-point expansion."]}, "run_times": {"this_property": ["Our DFT code, r²SCAN+rVV10 single point with Bader charges (78 atoms, 60 k-points): 62 s on 16 vCPUs (AMD EPYC)."]}}